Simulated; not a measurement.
{"fragment": "Ni(EtCp)2", "formula": "NiC14H18", "covered_by": "Al*, 20 in the cell, or 12.2 a nm²", "abbreviations": {"EtCp": "ethylcyclopentadienyl, C7H9"}, "face": "NiAl(110)", "about": "Part of a network of reactions for the thermal atomic layer deposition of NiAl on itself. The slab was cut from the crystal at rev-vdW-DF2's lattice (a = 2.881 Å), and is 6.2 Å thick, with its lowest 50% of atoms held and Al and Ni outermost. In rev-vdW-DF2 it had the lowest surface energy of 8 endings of 5 low-index faces that aren't polar, each in its smallest cell, at chemical potentials midway between those of the film's equilibria with its two neighbouring solids. In rev-vdW-DF2's tests of this slab with Cl, CO and an adatom, a finer k-mesh than the energies' moved an energy of adsorption by up to 0.02 eV (1.2%), a wider cell (where the site was the same) by 0.01 eV (1.1%), and more held layers by 0.04 eV (2.9%), where the percentages are of those energies' mean size.", "method": "Plane-wave PAW DFT in our DFT code. rev-vdW-DF2 made the structures and vibrations, from starts that learned potentials proposed, and r²SCAN+rVV10, optB88-vdW and RPBE are single points on those structures. optB88-vdW is close kin to rev-vdW-DF2, so their agreement shows little. RPBE has no dispersion, so it binds large fragments too weakly, to the slab and to each other. A star marks what is adsorbed. Energies are electronic, with no zero-point energy unless they say so. PET-MAD ran with D3 dispersion. The slab is Al56Ni56, with its lowest 56 atoms held, in a cell of 1.64 nm² by 27.5 Å, with a dipole correction. Its k-mesh is 2×2 shifted for structures and 3×3 for energies, which are extrapolated from a Gaussian smearing of 0.2 eV. Each energy had a search for lower electronic states. rev-vdW-DF2's also tested for a magnet, and the other methods have spin only where it found one. In a bond or a structure the slab's atoms are marked (s) and the layer's (l), and z is from the slab's highest atom under the layer alone. Atoms count as bonded within 1.22 times the sum of their covalent radii plus 0.1 Å, and hollows of different stacking aren't told apart. Wavenumbers are with the slab held still, so by the reduced mass the stretch of a bond to one of its atoms is too low, by up to about half where that atom is much the lighter. The layer is held still too, so the stretch of a heavy atom's bond to one of its light atoms can be several times too low. The layer serves as the surface. Its atoms stay near their places in the lowest arrangement found in which all touch the slab, and none of the slab's moves by over about 1.8 Å. Each energy is taken against that layer alone. Whatever the equation names is added to the whole layer. Whether such a layer would form, or last at a process's temperature, isn't tested here.", "the_layer_alone_in_rev-vdW-DF2": {"copies_by_their_bonds": {"Al to 1 Al and 2 Ni": 10, "Al to 2 Al and 1 Ni": 6, "Al to 2 Al and 2 Ni": 4}, "contacts_of_bonding_length_between_copies": {"Al–Al": 47}}, "known_errors": ["Against 9 binding energies of H, O and small molecules on Ru, Rh and Ir, derived from measurements, the mean absolute error was 0.33 eV (29% of the mean size) in rev-vdW-DF2, 0.49 (43%) in r²SCAN+rVV10, 0.33 (29%) in optB88-vdW and 0.29 (25%) in RPBE. In rev-vdW-DF2, all of them were too strong. RPBE's error is mostly that of NH₃ and two alkanes, which it binds too weakly or not at all. In rev-vdW-DF2, 7 differences between them of over 0.2 eV (0.61 on average) were 25% off, and 100% had the right sign. So rev-vdW-DF2 missed our pass mark (0.2 eV and 25%, with differences under 50% off and 85% right in sign). Trends between faces are barely tested. No measured case had a halogen, a precursor or a large ligand, or was on Mo or a compound.", "In all 26 whole reactions that were checked against tabulated enthalpies (of metal halides, carbonyls and RuO₄), all four methods put the way from the gaseous precursor to the film too far uphill, by a mean 1.6 to 1.9 eV a molecule (47% to 57% of the mean size). Their spread doesn't show this error, and how it's shared among the steps is unknown.", "That check is of clean faces. Among spectators only two values were checked, water's binding among O on Ru and CO's barrier to burning among O on Rh (with 0.44 of a layer, against the measured 0.5), and the mean absolute error was 0.18 eV (20% of the mean size) in rev-vdW-DF2, 0.33 (37%) in r²SCAN+rVV10, 0.18 (21%) in optB88-vdW and 0.27 (30%) in RPBE. These are too few for a pass.", "A lower arrangement may exist. A fragment that is no step's reactant has seldom had such a start.", "Of 161 random states and tops on covered faces, a search twice as long from another seed found one lower by over 0.1 eV for 29 (18%), by 1.12 eV at most, and only a higher one for 25. It found one for 1 of the 2 that had none.", "In 14 random cases with no spin in the narrower cells, VASP's r²SCAN+rVV10 gave the saddles' heights over their two ends within 0.008 eV of this program's on average (1.0% of their mean size), and 0.04 eV at worst."], "search": "The learned potential PET-MAD relaxed 112 starts, and then 96 changes to the lowest. The starts brought the free molecule down onto the layer, so a lower form may lie behind a barrier. Another learned potential relaxed the lowest again, with more starts. DFT relaxed 4 of the proposed structures.", "reaction": "Ni(EtCp)2(g) → Ni(EtCp)2*", "its_energy_eV": {"covered": {"rev-vdW-DF2": -1.6, "r²SCAN+rVV10": -1.37, "optB88-vdW": -1.7, "RPBE": -0.1, "range": "1.60 eV, 134% of their mean size (0.33 eV without RPBE)", "signs": "agree"}, "clean": {"rev-vdW-DF2": -1.04, "r²SCAN+rVV10": -1.03, "optB88-vdW": -1.14, "RPBE": 0.18}}, "rise_from_the_clean_face_eV": {"rev-vdW-DF2": -0.56, "r²SCAN+rVV10": -0.35, "optB88-vdW": -0.56, "RPBE": -0.27, "range": "0.29 eV, 67% of their mean size (0.21 eV without RPBE)", "signs": "agree"}, "in_rev-vdW-DF2": {"bonded": "C to 1 Al (×2)", "bonded_on_the_clean_face": "no bond to the slab", "bonds_to_the_slab_Å": {"C10–Al(l)": [2.05], "C12–Al(l)": [2.09]}, "own_bonds_Å": {"C2–C6": 1.53, "Ni1–C9": 2.06, "C6–C9": 1.5, "C9–C10": 1.5, "C10–C12": 1.55, "Ni1–C14": 2.02, "C12–C14": 1.49, "Ni1–C16": 1.94, "C9–C16": 1.44, "C14–C16": 1.43, "C18–C22": 1.53, "Ni1–C25": 2.1, "C22–C25": 1.5, "Ni1–C26": 2.08, "C25–C26": 1.43, "Ni1–C28": 2.12, "C26–C28": 1.44, "Ni1–C30": 2.16, "C28–C30": 1.42, "Ni1–C32": 2.11, "C25–C32": 1.44, "C30–C32": 1.43}, "bader_charge_e": -1.09, "bader_charges_e": {"Ni1": 0.56, "C2": 0.03, "C6": 0.05, "C9": -0.08, "C10": -0.57, "C12": -0.55, "C14": -0.11, "C16": -0.12, "C18": 0.03, "C22": 0.07, "C25": -0.09, "C26": -0.13, "C28": -0.11, "C30": -0.1, "C32": -0.13}, "work_function_eV": {"the_layer_alone": 4.48, "with_it": 4.17}, "structure_Å": "Ni1 0.00 0.00 6.27; C2 0.82 3.50 6.27; H3 -0.17 3.95 6.11; H4 0.78 2.92 7.21; H5 1.54 4.32 6.40; C6 1.22 2.62 5.09; H7 2.26 2.28 5.20; H8 1.21 3.24 4.17; C9 0.34 1.43 4.84; C10 0.59 0.50 3.70; H11 1.56 -0.03 3.75; C12 -0.62 -0.47 3.71; H13 -0.31 -1.53 3.76; C14 -1.44 -0.01 4.86; H15 -2.42 -0.43 5.09; C16 -1.03 1.30 5.27; H17 -1.61 2.03 5.83; C18 3.80 -0.62 5.76; H19 4.61 -1.04 5.15; H20 3.36 0.21 5.20; H21 4.25 -0.20 6.68; C22 2.76 -1.69 6.10; H23 3.26 -2.51 6.65; H24 2.39 -2.15 5.16; C25 1.60 -1.21 6.92; C26 0.35 -1.88 7.08; H27 0.07 -2.82 6.60; C28 -0.46 -1.14 8.01; H29 -1.46 -1.40 8.33; C30 0.28 0.01 8.41; H31 -0.05 0.78 9.10; C32 1.53 -0.02 7.72; H33 2.32 0.74 7.80; Al(l) 0.67 1.36 1.84; Al(l) -1.71 -0.36 1.93"}, "notes": ["Ni(EtCp)2* is bound differently on the clean face (no bond to the slab), so the two faces' values are of unlike states."], "run_times": ["a search for a fragment's layers with the learned potential PET-MAD (146 atoms): 3,855 s on 16 vCPUs (AMD EPYC).", "anneals by molecular dynamics, and relaxations with a learned potential, and not DFT (132 atoms): 59 s on one shared H100.", "relaxations with a learned potential, and not DFT, 2 runs (132 to 165 atoms): 1 to 46 s each on one shared H100.", "rev-vdW-DF2 relaxation of a slab in our DFT code, 8 runs (132 to 165 atoms): 71 to 1,291 s each on 16 vCPUs (AMD EPYC, Intel Xeon).", "rev-vdW-DF2 single point on a slab in our DFT code, with a search for lower electronic states, 3 runs (132 atoms): 49 to 558 s each on 16 vCPUs (AMD EPYC).", "a search for a fragment's poses with the learned potential PET-MAD (165 atoms): 1,670 s on 16 vCPUs (AMD EPYC).", "r²SCAN+rVV10 single point on a slab in our DFT code, with a search for lower electronic states, 2 runs (132 to 165 atoms): 821 to 943 s each on 16 vCPUs (Intel Xeon).", "optB88-vdW single point on a slab in our DFT code, with a search for lower electronic states, 2 runs (132 to 165 atoms): 102 to 141 s each on 16 vCPUs (AMD EPYC, Intel Xeon).", "RPBE single point on a slab in our DFT code, with a search for lower electronic states, 2 runs (132 to 165 atoms): 125 to 150 s each on 16 vCPUs (Intel Xeon).", "a run of our DFT code that needed more memory (165 atoms): 1,281 s on 16 vCPUs (Intel Xeon).", "rev-vdW-DF2 single point on a slab in our DFT code, with a search for lower electronic states (165 atoms): 463 s on 32 vCPUs (AMD EPYC).", "rev-vdW-DF2 force constants of an adsorbate by finite differences in our DFT code, 6 runs (165 atoms): 904 to 2,405 s each on 16 vCPUs (AMD EPYC, Intel Xeon)."]}